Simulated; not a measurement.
{"formula": "IrB3", "space_group": "P-6m2", "property": "Mössbauer parameters", "of": {"nucleus": "193Ir"}, "method": {"name": "r²SCAN", "program": "dft", "known_error": "These runs use's own PAW data, which differ from the ground state's."}, "notes": ["Spin–orbit coupling is left out, which can move the gradients at and beside Ir. In our tests it moved some heavy elements' by next to nothing, and Bi's in Bi₂Se₃ by over half."], "values": {"sites": {"Ir": {"isomer_shift_mm_per_s": -1.16, "quadrupole_splitting_mm_per_s": 0.32, "Vzz_1e21_V_per_m2": 2.09, "asymmetry": 0, "Vzz_axis": "along c (towards a neighbouring B)"}}}, "structure": {"cell": {"a": 2.919, "c": 4.608}, "sites": [["Ir", "1a", 0, 0, 0], ["B", "1b", 0, 0, 0.5], ["B", "2h", "1/3", "2/3", 0.3278]], "relaxed_in": "r²SCAN", "starting_structure": "a calculated one from the Open Quantum Materials Database"}, "ground_state": {"method": "r²SCAN", "program": "dft", "energy_above_hull_meV_per_atom": 132, "magnetic_order": "none"}, "notes_on_the_results": {"notes": ["The parameters are for atoms at rest. Velocities are for the γ ray of 73 keV. The splitting has the sign of eQVzz, for the ground level's tabulated quadrupole moment Q of +751 mb (Stone, IAEA, INDC(NDS)-0833, 2021).", "At Ir, a coarser mesh of k-points changes the quadrupole splitting by 0.03 mm/s.", "By Löwdin's projections in the DFT code, Ir's d orbitals hold 7.78 electrons, and dxy + dx²−y² − (dxz + dyz)/2 − dz² is +0.35, with z along the axis of Vzz. These counts move charge from anions to cations, so they compare only between sites with like neighbours, and to about 0.03 electron. A positive imbalance makes Vzz more positive, but uneven p orbitals, which aren't counted, often outweigh it.", "The isomer shift is against Ir metal, from the density at the nucleus by a straight line that is fitted to the measured shifts of 7 sites. So few sites make the known error itself unsure, and five of them are complex ions, which we calculated in salts of our own choice."]}, "run_times": {"this_property": ["r²SCAN single point with electric field gradients (4 atoms, 34,656 k-points): 79 s on 4 vCPUs (Intel Xeon).", "r²SCAN single point with electric field gradients on a coarser k-mesh as a check (4 atoms, 14,112 k-points): 36 s on 4 vCPUs (Intel Xeon).", "r²SCAN single point (4 atoms, 7,935 k-points): 14 s on 4 vCPUs (AMD EPYC).", "Together these used 8.6 vCPU-minutes."]}}